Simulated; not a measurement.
{"formula": "NH3", "space_group": "P2_13", "property": "piezoelectric response", "method": {"name": "r²SCAN+rVV10, from the Berry phases and stresses of strained cells, the Born charges and the vibrations at Γ, at 0 K, with the response to a field in r²SCAN", "program": "dft", "known_error": "In our tests of r²SCAN on three crystals like wurtzite, d₃₃ was 2 to 20% from the measured one, and a soft crystal's coefficients, or those whose electrons' and atoms' parts largely cancel, can be much further off."}, "notes": ["The H nuclei's zero-point motion is left out, and can change the response greatly where a hydrogen bond is short or a group of atoms turns easily.", "The coefficients are the independent ones of one domain, in Voigt's notation, with x along a and y in the plane of a and b. e is for a held strain, and d for a free crystal.", "The remaining notes are on the crystal's structure and ground state.", "One of its competing phases is an azide, and r²SCAN makes azides too stable beside N₂. So an azide can seem stable though the real one would release energy by giving off N₂.", "In a crystal of molecules, the gap in r²SCAN+rVV10 was typically 35 to 45% narrower than by G₀W₀ in our tests."], "structure": {"cell": {"a": 4.889}, "sites": [["N", "4a", 0.0338, 0.0338, 0.0338], ["H", "12b", 0.0218, 0.3595, 0.3664]], "relaxed_in": "r²SCAN+rVV10", "starting_structure": "a calculated one from the Materials Project"}, "values": {"largest_longitudinal_e_C_per_m2": 0.21, "largest_longitudinal_d_pC_per_N": 11.0, "largest_shear_d_pC_per_N": 19.0, "size_of_hydrostatic_d_pC_per_N": 0.0, "largest_longitudinal_g_mV_m_per_N": 327, "largest_thickness_coupling_k2_percent": 6.2, "largest_shear_thickness_coupling_k2_percent": 10.5, "largest_clamped_film_e31f_C_per_m2": 0.18, "largest_harvesting_figure_GPa": 1.1, "e_C_per_m2": {"e14": -0.18}, "d_pC_per_N": {"d14": -19.0}, "elastic_constants_GPa": {"C11": 15.7, "C12": 6.8, "C44": 9.7}}, "ground_state": {"method": "r²SCAN+rVV10", "program": "dft", "energy_above_hull_meV_per_atom": 0, "magnetic_order": "none"}, "notes_on_the_results": {"notes": ["The longitudinal e is largest in size along [111], at −0.21 C/m². Of that, −0.05 comes from the electrons with the atoms held, and −0.16 from the atoms' shifts, to which the vibration at 435 cm⁻¹ (98% H, by kinetic energy) gives −0.10.", "A plate's most nearly longitudinal thickness vibration has a coupling k² of up to 6.2%, with the plate's normal along [111]. Along it, the static permittivity with the cell held is 3.4, and the stiffness against stretching is 23 GPa. A shear thickness vibration's k² is up to 10.5%, with the normal along (x, y, z) = (0.71, 0.00, 0.71).", "In a film that its substrate holds in the plane, the transverse coefficient e₃₁,f, which is the charge on its faces for a stretch in the plane, is up to 0.18 C/m² in size, with the film's normal along [001]. The harvesting figure e₃₁,f²/ε is up to 1.1 GPa, with the normal along [001], where the film's relative permittivity is 3.4.", "In size, the largest longitudinal d is 11.0 pC/N, along [111]. The largest voltage coefficient g of a plate with electrodes on its faces, which is d over the free crystal's permittivity, both along its normal, is 327 mV m/N, along [111]. The largest shear coefficient of any cut is 19.0 pC/N in size, with the field along [001], and the shear in the plane normal to the field. The crystal isn't polar, so an equal pressure on all sides gives no polarisation."]}, "run_times": {"this_property": ["r²SCAN+rVV10 finite-difference Γ-point phonons with their ground state (16 atoms, 5×5×5 k-mesh): 41 s on 16 vCPUs (AMD EPYC).", "r²SCAN DFPT permittivity and Born charges with their ground state (16 atoms, 5×5×5 k-mesh): 9 s on 16 vCPUs (AMD EPYC).", "r²SCAN+rVV10 single point with Berry-phase polarisation, 3 runs (16 atoms, 5×5×5 k-mesh): 6 to 14 s each on 4 vCPUs (AMD EPYC), summing to 31 s.", "Together these used 15 vCPU-minutes."]}}